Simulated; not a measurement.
{"formula": "NaNpS2", "space_group": "I4_1/amd", "property": "band gap", "method": {"name": "HSE06, without phonons or spin–orbit coupling", "program": "dft", "known_error": "We have no test on such magnets, and in our tests on four magnetic dioxides of actinides HSE06 missed the measured gap by 0.3 eV on average."}, "notes": ["HSE06 with spin–orbit coupling isn't set up here for magnets.", "Spin–orbit coupling, which is left out, splits a partly filled f shell, and may change this gap markedly.", "The remaining notes are on the crystal's structure and ground state.", "A partly filled 5f shell has several states in r²SCAN, and a calculation can end in one that is up to 0.1 eV per atom above the lowest, with another gap and another ranking of the magnetic orders.", "The ground state's moments on neptunium are the spins alone, without the orbital moments that spin–orbit coupling brings. The real moments on neptunium, and their order, may be quite different, or they may vanish.", "r²SCAN puts the filled 5f levels of neptunium too high and the empty ones too low, so the real gap may be much wider than r²SCAN's.", "The ground state's two gaps alone don't show whether spin–orbit coupling has inverted the bands.", "r²SCAN can choose the wrong magnetic order, or give one to a crystal that really has none."], "caution": "The crystal's structure or ground state is in some doubt; see the notes after the results.", "values": {"band_gap_eV": 1.22, "gap_type": "direct", "valence_top_at": "Γ", "conduction_bottom_at": "Γ", "least_direct_gap_eV": 1.22, "band_gap_with_spin_orbit_eV": null}, "structure": {"origin_choice": 2, "cell": {"a": 5.67, "c": 11.869}, "sites": [["Na", "4a", 0, 0.75, 0.125], ["Np", "4b", 0, 0.25, 0.375], ["S", "8e", 0, 0.25, 0.1383]], "relaxed_in": "r²SCAN", "starting_structure": "a calculated one from the Alexandria database"}, "ground_state": {"method": "r²SCAN", "program": "dft", "energy_above_hull_meV_per_atom": 7, "band_gap_eV": 0.45, "band_gap_with_spin_orbit_eV": 0.19, "magnetic_order": "ferromagnetic", "kind_of_order_is_decided_in_this_method": false}, "notes_on_the_results": {"notes": ["Both edges belong to the majority spin.", "The remaining notes are on the crystal's structure and ground state.", "The crystal lies 7 meV per atom above another structure of this formula, one from OQMD in space group R-3m.", "The gap depends on the magnetic order: on the k-points of the final runs in r²SCAN, an order with opposed spins at +16.7 meV per Np has a gap about 0.6 eV wider than the given order's."]}, "run_times": {"this_property": ["HSE06 single point with band energies, 2 runs (8 atoms, 45 k-points, bands at 4 k-points, spin-polarised): 2.6 to 4.2 min each on 16 vCPUs.", "PBEsol+U single point, 3 runs (8 atoms, 18 k-points, spin-polarised): 9 to 92 s each on 4 vCPUs (Intel Xeon), summing to 2.0 min.", "PBEsol+U search for the lowest filling of the orbitals (8 atoms, 18 k-points, spin-polarised, light settings): 48 s on 4 vCPUs (Intel Xeon).", "Together these used 2.0 vCPU-hours."]}}